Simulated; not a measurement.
{"material": "amorphous Sb₅₀Ge₁₉Se₃₁", "family": "infrared chalcogenide glasses", "design": {"base": "Sb", "second": "Ge", "second_percent": 19, "third": "Se", "third_percent": 31, "fourth": null, "fourth_percent": 0}, "nominal_atomic_percent": {"Ge": 19.0, "Sb": 50.0, "Se": 31.0}, "method": "One cell of this glass, which learned potentials quenched from the melt and DFT then relaxed. One cell's values scatter about the glass's. The melts were cooled under a load, which was chosen to bring six trial glasses near their measured densities. So fast a quench leaves more disorder than a real glass has, and the composition may really crystallise or unmix. VASP then calculated the cells in r²SCAN+rVV10 at one k-point, without spin. A cell counts as relaxed if no force is over 0.15 eV/Å. A learned potential proposes how the ions follow a strain or a field, and directions in which it slides are pinned. That can leave one cell's modulus a fifth too high. The moduli are Voigt's averages, an upper bound. Neighbours are counted within 0.4 Å of the sum of their covalent radii but not across four-membered rings, and their means are over the atoms. The mean bond length averages each kind of bond's median. The formation energy is from the elements' crystals and molecules, whose runs had their own cutoff and k-meshes, with no correction. The electrons' responses are plain r²SCAN's. The spectrum is of independent electrons on a finer mesh, with the empty bands raised by HSE06's shift. Tauc's line is fitted where α is 100,000 to 400,000 per cm. The index is at 1550 nm, from that spectrum alone. The index leaves out the defects' absorption, below the Tauc gap or under 0.25 eV in r²SCAN. A nearly gapless cell's index can be a fifth from the others'.", "check_against_measurements": {"summary": "Against measurements on chalcogenide films and glasses, this method's mean error, and its root-mean-square error in a change, were: density 3% low and 4% (32 cases, and 1 with no value); Young's modulus 14% low and 20% (32 cases); index 7% high and 11% (18 cases); dielectric constant κ 4% high and 24% (8 cases, and 2 with no value); Tauc gap 22% low and 29% (27 cases). Over amorphous materials of all sorts, they were 1% high and 2% for 50 bond lengths, and 1% high and 13% for 53 coordination numbers. Between like materials the Tauc gap did no better than predicting no change. There were too few cases to judge dielectric constant κ. No formation energy or thermal conductivity was compared.", "properties": {"density": {"bar": "met", "least_change_taken_as_resolved": "10%"}, "Young's modulus": {"bar": "missed, with an error in a change of 20%, against a bar of 13% and 44% for predicting no change", "least_change_taken_as_resolved": "22%"}, "refractive index": {"bar": "missed, with an error in a change of 11%, against a bar of 3.5% and 22% for predicting no change", "least_change_taken_as_resolved": "13%"}, "mean bond length": {"bar": "missed, with an error in a change of 2.7% among films, against a bar of 2% and 22% for predicting no change", "least_change_taken_as_resolved": "4%"}, "mean coordination number": {"bar": "missed, with an error in a change of 13% (15% among films), against a bar of 10% and 69% for predicting no change", "least_change_taken_as_resolved": "17%"}}, "failed": {"Tauc gap, between like materials": "an error in a change of 29%, against a bar of 9% and 24% for predicting no change"}}, "atoms_in_the_cell": {"Ge": 19, "Sb": 50, "Se": 31}, "density_g_per_cm3": 5.46, "youngs_modulus_gpa": 25.937, "mean_coordination": 2.98, "mean_bond_length_angstrom": 2.695, "formation_energy_ev_per_atom": -0.009, "refractive_index": 4.753, "tauc_gap_ev": 0.509, "bulk_modulus_gpa": 18.295, "shear_modulus_gpa": 10.262, "electronic_dielectric_constant": 20.239, "hse06_gap_between_levels_at_gamma_ev": 0.661, "failures": [], "structure_from_the_learned_potential": {"cubic_cell_side_angstrom": 14.342, "positions_angstrom": {"Ge": [[11.692, 11.435, 1.761], [4.157, 11.021, 5.195], [5.538, 5.306, 4.207], [10.958, 12.224, 3.986], [9.183, 3.706, 11.214], [11.133, 0.32, 3.878], [8.984, 12.343, 5.547], [1.961, 2.299, 13.622], [0.104, 7.902, 10.141], [5.146, 6.991, 7.53], [9.388, 12.09, 13.434], [2.302, 9.811, 7.85], [6.711, 8.236, 4.586], [8.206, 6.944, 10.191], [3.864, 13.021, 6.684], [14.037, 1.754, 1.826], [0.296, 12.898, 4.147], [6.473, 12.772, 11.544], [14.048, 14.144, 0.249]], "Sb": [[1.812, 3.371, 1.713], [13.947, 7.37, 6.273], [4.628, 9.765, 11.969], [2.373, 9.347, 1.563], [4.753, 8.409, 0.175], [3.302, 6.258, 13.129], [0.047, 3.472, 12.127], [7.421, 5.27, 13.603], [9.623, 12.359, 9.589], [7.979, 0.324, 8.75], [2.832, 4.32, 10.521], [7.557, 13.952, 2.732], [1.995, 8.528, 11.965], [12.835, 6.379, 2.451], [10.365, 8.142, 4.857], [12.33, 14.123, 12.56], [0.828, 5.834, 0.342], [12.374, 11.356, 6.073], [8.729, 8.955, 11.893], [7.271, 10.7, 10.047], [11.417, 6.444, 7.427], [3.007, 2.017, 8.775], [12.632, 4.994, 9.677], [14.154, 5.004, 4.616], [2.083, 13.548, 9.925], [11.748, 2.553, 13.125], [13.09, 2.301, 8.221], [12.502, 13.672, 7.977], [4.255, 2.043, 2.995], [14.21, 1.063, 10.587], [1.152, 2.099, 6.653], [1.013, 13.602, 7.17], [11.484, 4.259, 5.548], [8.59, 2.645, 5.408], [6.643, 13.118, 6.723], [9.89, 10.544, 7.314], [5.451, 0.486, 0.868], [6.336, 0.933, 4.931], [14.175, 10.229, 8.834], [10.219, 0.372, 6.364], [12.911, 8.923, 3.872], [11.545, 9.156, 0.333], [8.703, 8.629, 0.827], [8.521, 9.806, 3.483], [0.856, 5.835, 8.687], [5.216, 3.17, 7.335], [3.581, 12.666, 1.555], [11.133, 10.529, 12.073], [9.338, 1.95, 2.683], [10.185, 5.707, 3.349]], "Se": [[8.788, 4.857, 9.198], [2.143, 9.705, 5.438], [2.482, 13.906, 3.608], [1.862, 6.933, 2.471], [5.714, 0.155, 10.108], [12.272, 3.202, 1.431], [7.421, 6.036, 5.466], [3.292, 7.933, 8.953], [6.31, 6.66, 11.701], [1.891, 14.211, 13.686], [14.074, 12.132, 1.638], [0.585, 9.26, 14.028], [7.296, 8.03, 8.35], [10.554, 1.956, 10.534], [4.857, 7.413, 3.366], [6.099, 3.84, 2.435], [12.483, 7.335, 11.276], [5.211, 11.17, 3.074], [13.512, 0.928, 4.064], [3.861, 11.477, 8.619], [3.775, 4.408, 5.533], [10.641, 13.358, 0.702], [3.972, 2.634, 12.492], [9.903, 5.421, 12.794], [5.826, 9.652, 6.321], [8.169, 13.995, 12.733], [4.426, 12.219, 12.72], [0.574, 11.562, 10.917], [7.603, 10.884, 0.15], [5.185, 4.938, 9.286], [7.257, 2.975, 12.38]]}}, "structure_relaxed_by_dft": {"cubic_cell_side_angstrom": 14.447, "positions_angstrom": {"Ge": [[11.725, 11.534, 1.822], [4.227, 11.2, 5.333], [5.474, 5.468, 4.15], [11.036, 12.301, 4.131], [9.248, 3.707, 11.255], [11.178, 0.337, 3.874], [9.262, 12.739, 5.885], [1.758, 2.216, 13.498], [0.16, 8.002, 10.297], [5.235, 7.115, 7.511], [9.504, 11.984, 13.473], [2.411, 9.965, 8.006], [6.748, 8.407, 4.693], [8.27, 6.959, 10.259], [3.942, 13.223, 6.812], [14.071, 1.782, 1.801], [0.226, 13.053, 4.17], [6.583, 12.83, 11.646], [14.082, 14.217, 0.264]], "Sb": [[1.815, 3.3, 1.477], [14.047, 7.483, 6.338], [4.881, 9.746, 12.255], [2.372, 9.278, 1.624], [4.804, 8.337, 0.335], [3.473, 6.223, 13.282], [14.113, 3.434, 12.234], [7.522, 5.269, 13.687], [9.769, 12.601, 9.683], [8.04, 0.425, 8.779], [2.999, 4.431, 10.43], [7.543, 14.045, 2.577], [2.245, 8.517, 12.003], [12.965, 6.315, 2.506], [10.415, 8.177, 4.887], [12.431, 14.051, 12.596], [0.872, 5.892, 0.315], [12.487, 11.197, 6.164], [8.859, 8.994, 11.942], [7.484, 10.816, 10.094], [11.491, 6.691, 7.575], [3.113, 2.059, 8.747], [12.756, 4.843, 9.563], [14.126, 5.024, 4.794], [2.07, 13.709, 10.095], [11.585, 2.305, 13.285], [13.083, 2.33, 8.205], [12.581, 13.568, 7.76], [4.154, 2.17, 2.982], [14.191, 1.056, 10.625], [1.136, 2.113, 6.705], [1.005, 13.738, 7.275], [11.395, 4.44, 5.709], [8.479, 2.768, 5.13], [6.762, 13.339, 6.726], [9.935, 10.672, 7.483], [5.382, 0.555, 0.867], [6.348, 0.93, 4.819], [14.353, 10.315, 8.95], [10.428, 0.772, 6.387], [12.962, 8.909, 3.839], [11.609, 9.169, 0.513], [8.74, 8.637, 0.963], [8.588, 9.934, 3.519], [0.836, 5.912, 8.744], [5.271, 3.229, 7.174], [3.564, 12.816, 1.624], [11.503, 10.098, 12.17], [9.364, 1.885, 2.516], [10.232, 5.774, 3.334]], "Se": [[8.932, 4.887, 9.231], [2.218, 9.866, 5.608], [2.45, 14.042, 3.649], [1.942, 6.825, 2.51], [5.869, 0.188, 10.262], [12.297, 3.225, 1.422], [7.425, 6.118, 5.404], [3.42, 8.068, 9.054], [6.359, 6.601, 11.745], [1.849, 14.249, 13.825], [14.126, 12.22, 1.669], [0.665, 9.015, 14.133], [7.445, 8.028, 8.357], [10.621, 1.91, 10.655], [4.766, 7.66, 3.596], [5.846, 4.069, 2.268], [12.693, 7.576, 11.592], [5.212, 11.332, 3.167], [13.591, 0.976, 4.064], [3.915, 11.685, 8.77], [3.737, 4.562, 5.536], [10.707, 13.405, 0.66], [3.758, 2.443, 12.324], [10.0, 5.407, 12.842], [5.923, 9.845, 6.463], [8.185, 13.957, 12.981], [4.55, 12.24, 12.844], [0.662, 11.68, 11.051], [7.676, 10.902, 0.244], [5.328, 4.975, 9.165], [7.341, 2.971, 12.468]]}}, "run_times": ["melt and quench on a learned NEP in LAMMPS, and an anneal on PET-MAD-S 1.6, 6 runs (100 atoms): 814 to 1,138 s each on 4 vCPUs (AMD EPYC, Intel Xeon).", "r²SCAN+rVV10 relaxation in VASP, 6 runs (100 atoms): 709 to 1,210 s each on 16 vCPUs (AMD EPYC, Intel Xeon).", "r²SCAN response to a field in VASP, with no result, 3 runs: 104 to 124 s each on 16 vCPUs (AMD EPYC).", "r²SCAN+rVV10 elastic constants in VASP, 6 runs (100 atoms): 870 to 1,525 s each on 16 vCPUs (AMD EPYC).", "HSE06 levels in VASP, 4 runs (100 atoms): 150 to 263 s each on 16 vCPUs (AMD EPYC, Intel Xeon).", "r²SCAN optical spectrum in VASP, 4 runs (100 atoms): 323 to 996 s each on 16 vCPUs (AMD EPYC, Intel Xeon).", "r²SCAN response to a field in VASP (100 atoms): 2,998 s on 16 vCPUs (AMD EPYC).", "r²SCAN+rVV10 force constants in VASP (100 atoms): 1,522 s on 16 vCPUs (AMD EPYC)."]}